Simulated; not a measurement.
{"formula": "BiZnO3", "space_group": "P-1", "property": "band gap", "method": {"name": "HSE06, without phonons or spin–orbit coupling, but for the values that name the coupling", "program": "dft", "known_error": "In our tests on 31 oxides and halides of Zn, Cd, Ga, In, Ge, Sn or Sb, HSE06's gap was nearly always narrower than the measured one, by 0.55 eV on average."}, "notes": ["HSE06's band edges were sought on its k-mesh, at points where the ground state's bands lie at or near their edges, and where its own levels pointed to a narrower gap. So a place that symmetry doesn't fix is usually taken from those bands, and is only rough.", "The change that spin–orbit coupling makes to the gap is from HSE06 made self-consistent with it.", "Coordinates of k are in the reciprocal axes of the conventional cell."], "values": {"band_gap_eV": 2.16, "gap_type": "indirect", "valence_top_at": "near k = (0.17, 0.1, −0.27)", "conduction_bottom_at": "near k = (0.4, −0.07, 0)", "least_direct_gap_eV": 2.31, "least_direct_gap_at": "zone-boundary point k = (0.5, 0, 0)", "band_gap_with_spin_orbit_eV": 2.16, "least_direct_gap_with_spin_orbit_eV": 2.3}, "structure": {"cell": {"a": 5.495, "b": 5.685, "c": 7.997, "alpha": 91.88, "beta": 90.45, "gamma": 93.77}, "sites": [["Bi", "2i", 0.0096, 0.4442, 0.2133], ["Bi", "2i", 0.4919, 0.9465, 0.2765], ["Zn", "1a", 0, 0, 0], ["Zn", "1b", 0, 0, 0.5], ["Zn", "1e", 0.5, 0.5, 0], ["Zn", "1h", 0.5, 0.5, 0.5], ["O", "2i", 0.1114, 0.9082, 0.7275], ["O", "2i", 0.1657, 0.6957, 0.0391], ["O", "2i", 0.1938, 0.6559, 0.3975], ["O", "2i", 0.2814, 0.2384, 0.0989], ["O", "2i", 0.3395, 0.4503, 0.7558], ["O", "2i", 0.3434, 0.1665, 0.4741]], "relaxed_in": "r²SCAN", "starting_structure": "a calculated one from the Alexandria database"}, "ground_state": {"method": "r²SCAN", "program": "dft", "energy_above_hull_meV_per_atom": 70, "band_gap_eV": 1.27, "band_gap_with_spin_orbit_eV": 1.28, "magnetic_order": "none"}, "run_times": {"this_property": ["HSE06 single point with band energies, 2 runs (20 atoms): 26 s (18 k-points, bands at 5 k-points) and 66 s (60 k-points, bands at 11 k-points) on 16 vCPUs (AMD EPYC).", "HSE06+SOC single point with band energies (20 atoms, 18 k-points, bands at 5 k-points): 2.1 min on 32 vCPUs (AMD EPYC).", "Together these used 93 vCPU-minutes."]}}